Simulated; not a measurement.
{"material": "amorphous Ta₆₈Y₁₇Hf₁₅ oxide", "family": "amorphous high-κ oxides", "design": {"base": "Ta", "second": "Hf", "second_percent": 15, "third": "Y", "third_percent": 17, "fourth": null, "fourth_percent": 0, "nitrogen": 0}, "nominal_atomic_percent": {"Hf": 4.61, "O": 69.28, "Ta": 20.89, "Y": 5.22}, "method": "The learned potential PET-MAD-S 1.6 cooled 6 melts of about 100 atoms (starting temperature 4000 to 4400 K) at 88 to 98 K/ps, with its pressure corrected to DFT's, to 45% of their starting temperature, and then to 300 K in a few ps. r²SCAN+rVV10 then relaxed each glass's atoms and volume at 0 K. Springs kept the hot anions from pairing. So fast a quench leaves more disorder than a real glass has, and the composition may really crystallise or unmix. VASP then calculated the cells in r²SCAN+rVV10 at one k-point, without spin. A cell counts as relaxed if no force is over 0.15 eV/Å. A learned potential proposes how the ions follow a strain or a field, and directions in which it slides are pinned. That can leave one cell's modulus a fifth too high. The moduli are Voigt's averages, an upper bound. Neighbours are counted within 1.32 times the cation's usual distance to its three nearest anions, and their means are over the cations. The mean bond length averages each kind of bond's median. The formation energy is from the elements' crystals and molecules, whose runs had their own cutoff and k-meshes, with no correction. The electrons' responses are plain r²SCAN's. The spectrum is of independent electrons on a finer mesh, with the empty bands raised by HSE06's shift. Tauc's line is fitted where α is 30,000 to 200,000 per cm, and no gap is given where it ends well below the cells' lowest transitions. The index is at 633 nm, from ε∞ in a finite field, with that spectrum's dispersion.", "check_against_measurements": {"summary": "Against measurements on dense films and bulk glasses of oxides and oxynitrides, this method's mean error, and its root-mean-square error in a change, were: density 1% low and 5% (45 cases); Young's modulus 18% low and 21% (29 cases); index 1% high and 3% (34 cases); dielectric constant κ 3% low and 37% (76 cases); Tauc gap 13% low and 23% (31 cases, and 1 with no value). Over amorphous materials of all sorts, they were 1% high and 2% for 50 bond lengths, and 1% high and 13% for 53 coordination numbers. No formation energy or thermal conductivity was compared.", "properties": {"density": {"bar": "met", "least_change_taken_as_resolved": "12%"}, "Young's modulus": {"bar": "missed, with an error in a change of 21% (23% among films), against a bar of 11% and 64% for predicting no change", "least_change_taken_as_resolved": "26%"}, "refractive index": {"bar": "missed, with an error in a change of 4.1% among films, against a bar of 3.5% and 19% for predicting no change", "least_change_taken_as_resolved": "7%"}, "dielectric constant κ": {"bar": "missed, with an error in a change of 37% (45% among films), against a bar of 15% and 90% for predicting no change", "least_change_taken_as_resolved": "57%"}, "Tauc gap": {"bar": "missed, with an error in a change of 23%, against a bar of 9% and 39% for predicting no change", "least_change_taken_as_resolved": "26%"}, "mean bond length": {"bar": "missed, with an error in a change of 2.7% among films, against a bar of 2% and 22% for predicting no change", "least_change_taken_as_resolved": "4%"}, "mean coordination number": {"bar": "missed, with an error in a change of 13% (15% among films), against a bar of 10% and 69% for predicting no change", "least_change_taken_as_resolved": "17%"}}}, "density_g_per_cm3": {"mean": 7.607, "standard_error": 0.147, "cells": 6}, "youngs_modulus_gpa": {"mean": 104.519, "standard_error": 7.609, "cells": 5}, "refractive_index": {"mean": 2.085, "standard_error": 0.032, "cells": 4}, "static_dielectric_constant": {"mean": 17.993, "standard_error": 1.199, "cells": 4}, "tauc_gap_ev": {"mean": 4.848, "standard_error": 0.036, "cells": 4}, "mean_coordination": {"mean": 5.978, "standard_error": 0.073, "cells": 6}, "mean_bond_length_angstrom": {"mean": 2.054, "standard_error": 0.004, "cells": 6}, "formation_energy_ev_per_atom": {"mean": -3.264, "standard_error": 0.006, "cells": 6}, "reuss_lower_bound_on_youngs_modulus_gpa": 93.022, "neighbours": {"Hf": {"O": {"number": 6.143, "median_distance_angstrom": 2.088}}, "O": {"Hf": {"number": 0.414, "median_distance_angstrom": 2.088}, "Ta": {"number": 1.723, "median_distance_angstrom": 1.968}, "Y": {"number": 0.513, "median_distance_angstrom": 2.313}}, "Ta": {"O": {"number": 5.72, "median_distance_angstrom": 1.968}}, "Y": {"O": {"number": 6.871, "median_distance_angstrom": 2.313}}}, "spectrum": {"note": "Near and below the gap it includes the defect states that so fast a quench leaves.", "photon_energy_ev": [3.8, 4.3, 4.8, 5.3, 5.8, 6.3, 6.8, 7.3, 7.8], "epsilon_2": [0.0, 0.0, 0.037, 0.504, 1.96, 3.769, 4.842, 5.241, 5.072]}, "notes_on_the_results": {"remarks": ["Cell 4 gave no elastic constants. They came out unstable, which this method's noise can cause.", "HSE06's highest filled and lowest empty levels at Γ, which may be a defect's, lie 4.79, 4.59, 4.88, 4.97 eV apart in the cells. It puts the six levels on each side of the gap 1.07 eV further apart, on average, than r²SCAN does.", "Tauc's line is fitted to the cells' mean r²SCAN spectrum of independent electrons, raised by that much, where α is 30,000 to 200,000 cm⁻¹. α first reaches 10,000 cm⁻¹ at 5.00 eV and 100,000 cm⁻¹ at 5.50 eV.", "The cells' own indices are 2.079, 2.160, 2.092, 2.004, and those cells' mean density is 7.684 g/cm³."]}, "run_times": ["melt and quench on the learned potential PET-MAD-S 1.6 (with VASP's single points, to correct its pressure), 5 runs (97 to 101 atoms): 7,321 to 9,645 s each on 4 vCPUs (AMD EPYC).", "r²SCAN+rVV10 relaxation in VASP, 6 runs (97 to 101 atoms): 320 to 2,287 s each on 16 vCPUs (AMD EPYC, Intel Xeon).", "r²SCAN response to a field in VASP, 4 runs (97 to 101 atoms): 1,251 to 3,174 s each on 16 vCPUs (AMD EPYC, Intel Xeon).", "r²SCAN+rVV10 force constants in VASP, 4 runs (97 to 101 atoms): 502 to 925 s each on 16 vCPUs (AMD EPYC, Intel Xeon).", "r²SCAN+rVV10 elastic constants in VASP, 5 runs (98 to 101 atoms): 857 to 1,322 s each on 16 vCPUs (AMD EPYC, Intel Xeon).", "HSE06 levels in VASP, 4 runs (97 to 101 atoms): 207 to 482 s each on 16 vCPUs (AMD EPYC).", "r²SCAN optical spectrum in VASP, 4 runs (97 to 101 atoms): 630 to 1,176 s each on 16 vCPUs (AMD EPYC, Intel Xeon).", "r²SCAN+rVV10 elastic constants in VASP, with no result: 1,196 s on 16 vCPUs (AMD EPYC).", "melt and quench on the learned potential PET-MAD-S 1.6 (101 atoms): 5,703 s on 4 vCPUs (Intel Xeon)."]}